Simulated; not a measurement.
{"formula": "Tb2Pt7In16", "space_group": "Cmmm", "property": "electric field gradients and quadrupole couplings", "method": {"name": "r²SCAN", "program": "our DFT code", "known_error": "These runs use's own PAW data, which differ from the ground state's."}, "notes": ["The gradients are for atoms at rest. Vzz is the tensor's principal value of largest size. A coupling is the size of eQVzz/h, for the isotope's tabulated quadrupole moment Q (Stone, IAEA, INDC(NDS)-0833, 2021). A site's number counts its element's sites in the structure's order.", "Spin–orbit coupling is left out, which can move the gradients at and beside Pt and In. In our tests it moved some heavy elements' by next to nothing, and Bi's in Bi₂Se₃ by over half.", "In our tests on five metals of lanthanides with 4f in the core, each relaxed in both codes, our DFT code's and VASP's gradients at atoms other than the lanthanide and Pt differed by up to a quarter, and small ones and their asymmetries by more.", "Any hyperfine field from the 4f moments of Tb is left out.", "The remaining notes are on the crystal's structure and ground state.", "Tb is calculated as trivalent, with its 4f electrons held in the core, so their moment and levels are left out. Its PAW file is pslibrary's, regenerated with an added f projector that was set by agreement with VASP.", "The ground state's values with spin–orbit coupling are our DFT code's without it, plus the changes that VASP finds in r²SCAN, since our DFT code can't add it with our PAW files that hold 4f electrons in the core."], "caution": "Some of these results are doubtful; see the notes after them.", "values": {"sites": {"Tb": {"Vzz_1e21_V_per_m2": null}, "Pt1": {"Vzz_1e21_V_per_m2": -8.01, "asymmetry": 0.33, "Vzz_axis": "along c"}, "Pt2": {"Vzz_1e21_V_per_m2": 4.85, "asymmetry": 0.41, "Vzz_axis": "along c"}, "Pt3": {"Vzz_1e21_V_per_m2": 5.23, "asymmetry": 0.06, "Vzz_axis": "at 63° to its shortest bond (to In)"}, "In1": {"Vzz_1e21_V_per_m2": 7.53, "asymmetry": 0.29, "isotope": "115In", "quadrupole_coupling_size_MHz": 141, "highest_NQR_line_MHz": 23.3}, "In2": {"Vzz_1e21_V_per_m2": -10.6, "asymmetry": 0.19, "isotope": "115In", "quadrupole_coupling_size_MHz": 197, "highest_NQR_line_MHz": 32.8}, "In3": {"Vzz_1e21_V_per_m2": 18.3, "asymmetry": 0.56, "isotope": "115In", "quadrupole_coupling_size_MHz": 342, "highest_NQR_line_MHz": 55.5}, "In4": {"Vzz_1e21_V_per_m2": -6.58, "asymmetry": 0.2, "isotope": "115In", "quadrupole_coupling_size_MHz": 123, "highest_NQR_line_MHz": 20.4}, "In5": {"Vzz_1e21_V_per_m2": 11.4, "asymmetry": 0.08, "isotope": "115In", "quadrupole_coupling_size_MHz": 212, "highest_NQR_line_MHz": 35.4}}}, "structure": {"cell": {"a": 12.192, "b": 20.182, "c": 4.418}, "sites": [["Tb", "4g", 0.33, 0, 0], ["Pt", "2a", 0, 0, 0], ["Pt", "4i", 0, 0.2246, 0], ["Pt", "8q", 0.2245, 0.3911, 0.5], ["In", "4h", 0.1321, 0, 0.5], ["In", "4j", 0, 0.4271, 0.5], ["In", "8p", 0.1239, 0.3376, 0], ["In", "8p", 0.1299, 0.1131, 0], ["In", "8q", 0.1354, 0.2227, 0.5]], "relaxed_in": "r²SCAN", "starting_structure": "a calculated one from the Materials Project"}, "ground_state": {"method": "r²SCAN", "program": "our DFT code", "energy_above_hull_meV_per_atom": 12, "magnetic_order_without_4f_moments": "none"}, "notes_on_the_results": {"notes": ["In 10²¹ V/m², Vzz comes out as +12.3 (asymmetry 0.20) at Tb. That isn't given as a value, since the 4f electrons are frozen as a round shell, which leaves out their own gradient.", "At Pt1, a coarser mesh of k-points changes the gradient by 14%.", "At Pt3, a coarser mesh of k-points changes the gradient by 12%.", "By Löwdin's projections in our DFT code, Pt1's d orbitals hold 9.11 electrons, and dxy + dx²−y² − (dxz + dyz)/2 − dz² is 0.00, with z along the axis of Vzz; Pt2's d orbitals hold 9.08 electrons, and dxy + dx²−y² − (dxz + dyz)/2 − dz² is −0.04, with z along the axis of Vzz; Pt3's d orbitals hold 9.07 electrons, and dxy + dx²−y² − (dxz + dyz)/2 − dz² is −0.04, with z along the axis of Vzz. These counts move charge from anions to cations, so they compare only between sites with like neighbours, and to about 0.03 electron. A positive imbalance makes Vzz more positive, but uneven p orbitals, which aren't counted, often outweigh it.", "The gradient at Pt1, Pt2 and Pt3 is what is left of large parts that cancel.", "At In1, In2, In3, In4 and In5, a coarser mesh of k-points may change the gradient by up to a quarter, or by 0.04 × 10²¹ V/m² where it is small.", "We haven't compared a gradient at Pt1, Pt2 and Pt3 with measurement, so the known error doesn't cover it."]}, "run_times": {"this_property": ["Our DFT code, r²SCAN single point with electric field gradients (25 atoms, 180 k-points): 2.9 min on 4 vCPUs (Intel Xeon).", "Our DFT code, r²SCAN single point with electric field gradients on a coarser k-mesh as a check (25 atoms, 120 k-points): 2.1 min on 4 vCPUs (Intel Xeon).", "Our DFT code, r²SCAN single point (25 atoms, 180 k-points): 68 s on 16 vCPUs (AMD EPYC).", "Together these used 38 vCPU-minutes."]}}